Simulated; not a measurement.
{"formula": "Ru2SeS3", "space_group": "P2_1", "property": "relaxed structure and formation energy", "method": {"name": "r²SCAN", "program": "dft", "known_error": "On compounds other than oxides and halides in our tests, it missed measured formation enthalpies by 0.06 eV per atom and volumes by 1.6% on average. Its competing phases and elements may have used any of our builds. Put on one zero, their energies agreed within 0.13 meV per atom in nine of ten, but about one magnetic run in fifty ended in another state."}, "notes": ["A learned potential took the relaxation's first steps, and DFT finished it. No distortion of lower symmetry was looked for, except any that an order of spins or orbitals brings, so the crystal may be unstable against one.", "The hull is built from a list of measured and predicted phases of these elements, in the same method. Most of those were relaxed by a learned potential and then loosely by DFT, which in a few left the potential's cell as it was.", "In our tests the cohesive energies of 22 transition metals missed by 0.4 eV per atom on average, and a compound carries its elements' errors in proportion.", "A label such as Ru1 counts that element's sites, in the structure's order.", "The formation energy is relative to hcp Ru, trigonal Se and orthorhombic S₈.", "Our list of phases has no other structure of this formula, so none was compared.", "The relaxed crystal is itself among the listed phases, one from the Materials Project."], "structure": {"cell": {"a": 5.72, "b": 5.721, "c": 5.724, "beta": 90.69}, "sites": [["Ru", "2a", -0.0001, 0, 0.2594], ["Ru", "2a", 0.4925, 0.5082, 0.2515], ["Se", "2a", 0.1172, 0.8889, 0.8667], ["S", "2a", 0.1155, 0.6205, 0.3681], ["S", "2a", 0.3869, 0.1188, 0.3642], ["S", "2a", 0.3878, 0.3928, 0.8591]], "relaxed_in": "r²SCAN", "before_relaxation": {"source": "a calculated one from the Materials Project", "space_group": "P2_1", "cell": {"a": 5.747, "b": 5.748, "c": 5.75, "beta": 90.79}, "sites": [["Ru", "2a", 0.0001, 0, 0.2597], ["Ru", "2a", 0.4924, 0.5081, 0.2519], ["Se", "2a", 0.1173, 0.8886, 0.8669], ["S", "2a", 0.1173, 0.6221, 0.3694], ["S", "2a", 0.3861, 0.1192, 0.3645], ["S", "2a", 0.3867, 0.3915, 0.861]]}}, "values": {"formation_energy_eV_per_atom": -0.634, "energy_above_hull_meV_per_atom": 25, "cohesive_energy_eV_per_atom": 4.63, "band_gap_eV": 0.71, "gap_is_direct": false, "least_direct_gap_eV": 1.05, "density_g_per_cm3": 6.69, "volume_Å3_per_atom": 15.61, "magnetic_order": "none", "dimensions_of_bonding": 3, "is_polar": true, "nearest_neighbours_Å": {"S–S": 2.24, "Se–S": 2.3, "Ru–S": 2.34}, "neighbours": {"Ru1": "4 S (1 at 2.34, 1 at 2.35 and 2 at 2.39 Å) and 2 Se at 2.43 and 2.44 Å [RuS₄Se₂ octahedron, angles 84 to 96°]", "Ru2": "5 S at 2.35 to 2.41 Å and 1 Se at 2.44 Å [RuS₅Se octahedron, angles 83 to 97°]", "Se": "1 S at 2.30 Å and 3 Ru (1 at 2.43 and 2 at 2.44 Å)", "S1": "1 Se at 2.30 Å and 3 Ru (1 at 2.34 and 2 at 2.35 Å)", "S2": "1 S at 2.24 Å and 3 Ru (1 at 2.38, 1 at 2.39 and 1 at 2.40 Å)", "S3": "1 S at 2.24 Å and 3 Ru (2 at 2.39 and 1 at 2.41 Å)"}, "shortest_distances_of_other_pairs_Å": {"Ru–Ru": 3.97}, "lowest_mixture_of_other_formulas": [{"formula": "RuS2", "space_group": "Pa-3", "share_of_atoms": 0.75, "formation_energy_eV_per_atom": -0.703, "structure_is_from": "the Materials Project"}, {"formula": "RuSe2", "space_group": "Pa-3", "share_of_atoms": 0.25, "formation_energy_eV_per_atom": -0.524, "structure_is_from": "the Materials Project"}], "energy_above_that_mixture_meV_per_atom": 25}, "notes_on_the_results": {"notes": ["Through its 4 S, Ru1 shares corners with 8 Ru (Ru–S–Ru 114 to 117°). Through its 5 S, Ru2 shares corners with 10 Ru (Ru–S–Ru 114 to 117°). That count leaves out Se.", "No moments survive from a start with parallel spins.", "The band gap is indirect, from the zone-boundary point k = (0.5, 0, 0) to Γ. The least direct gap lies at Γ. Here k is in the reciprocal axes of the conventional cell.", "At its size, the gap in r²SCAN is typically 20 to 40% too narrow, by our tests, and can be under half the real one."]}, "run_times": {"relaxation_and_ground_state": ["The learned potential PET-MAD, first guess at the structure, which DFT may not use (12 atoms): 17 s on 4 vCPUs (AMD EPYC).", "r²SCAN single point, 3 runs (12 atoms): from 19 s (48 k-points, spin-polarised) to 39 s (256 k-points) on 4 vCPUs (AMD EPYC), summing to 90 s.", "r²SCAN relaxation (12 atoms, 96 k-points, 5 steps): 8 s on 16 vCPUs (AMD EPYC).", "r²SCAN single point with band energies (12 atoms, 128 k-points, bands at 208 k-points): 21 s on 16 vCPUs (AMD EPYC).", "r²SCAN single point with band energies (12 atoms, 128 k-points, bands at 44 k-points): 27 s on 4 vCPUs (AMD EPYC).", "Together these used 17 vCPU-minutes."]}}